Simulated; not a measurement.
{"formula": "Fe3O4", "space_group": "Imma", "property": "vacancy", "of": {"defect": "O vacancy", "charge": 0}, "method": {"name": "r²SCAN+U (U = 2.5 eV on Fe) supercell, relaxed in a fixed cell", "program": "dft"}, "notes": ["Those differ slightly, which adds to the error of any difference between the runs, and can by itself fail a check.", "Only the neutral defect was calculated, though in a crystal with a gap a charged one may cost less.", "An element's sites are numbered in the order in which the structure lists them.", "The remaining notes are on the crystal's structure and ground state.", "In our tests on oxides, the gap in r²SCAN with a U missed measured ones by 0.5 eV on average, and was about as often too wide as too narrow.", "r²SCAN+U can choose the wrong magnetic order, or give one to a crystal that really has none."], "values": {"formation_energy_with_its_atom_put_in_its_element_eV": null, "element_as": null, "change_of_net_moment_muB": null}, "structure": {"cell": {"a": 5.914, "b": 5.979, "c": 8.506}, "sites": [["Fe", "4a", 0, 0, 0], ["Fe", "4c", 0.25, 0.25, 0.25], ["Fe", "4e", 0, 0.25, 0.6309], ["O", "8h", 0, 0.0041, 0.2382], ["O", "8i", 0.2358, 0.25, 0.9982]], "relaxed_in": "r²SCAN+U (U = 2.5 eV on Fe)", "starting_structure": "a calculated one from the Materials Project"}, "ground_state": {"method": "r²SCAN+U", "program": "dft", "energy_above_hull_meV_per_atom": 0, "magnetic_order": "ferrimagnetic"}, "notes_on_the_results": {"notes": ["Its energy isn't settled. The crystal itself has a lower form, into which the defect lets it relax. With the atom put back, the supercell of 84 atoms relaxes to 3 meV per atom under the crystal, or 0.22 eV in all. There O has moved furthest, by 0.13 Å, and to within 0.1 Å the space group is P1. It changes how the orbitals are filled over 5.0 Å away, so the supercell has left the crystal's state. In a supercell of 84 atoms that repeats every 10.4 Å, the calculation gave 3.89 eV for the vacancy on O1, against O₂'s fitted energy. The vacancy is set against the supercell relaxed without it, which lies 0.22 eV under the undistorted crystal. A lone vacancy's energy in this crystal may be very different, so nothing here counts as a value. A learned potential (PET-OMat) finds the crystal itself ready to distort, as DFT does, so DFT started from the undistorted crystal. Other minima weren't looked for, and one may be lower."]}, "run_times": {"this_property": ["The learned potential PET-OMat, relaxations of a supercell with a vacancy (83 atoms, 2 defect positions): 2.3 min on 16 vCPUs (AMD EPYC).", "r²SCAN+U relaxation in a fixed cell, 8 runs (16 k-points, spin-polarised): from 6.7 min (83 atoms, 8 steps) to 24 min (83 atoms, 17 steps) on 16 vCPUs (AMD EPYC), summing to 2.0 h.", "r²SCAN+U single point, 3 runs (spin-polarised): from 17 s (14 atoms, 96 k-points) to 7.7 min (83 atoms, 60 k-points) on 16 vCPUs (AMD EPYC), summing to 8.8 min.", "r²SCAN+U single point (84 atoms, 60 k-points, spin-polarised): 53 min on 32 vCPUs (AMD EPYC).", "Together these used 62 vCPU-hours.", "Its runs, timed or not, include those on the perfect crystal, but not any shared ones behind its element's energy."]}}